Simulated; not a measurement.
{"formula": "Zr6O", "space_group": "P-31c", "property": "electric field gradients and quadrupole couplings", "method": {"name": "r²SCAN", "program": "our DFT code", "known_error": "In our tests on 74 crystals, 83 quadrupole couplings of various elements lay typically 10% from the measured ones, and within 25% four times in five, though small ones can be far off."}, "notes": ["The gradients are for atoms at rest. Vzz is the tensor's principal value of largest size. A coupling is the size of eQVzz/h, for the isotope's tabulated quadrupole moment Q (Stone, IAEA, INDC(NDS)-0833, 2021)."], "caution": "Some of these results are doubtful; see the notes after them.", "structure": {"cell": {"a": 5.648, "c": 10.356}, "sites": [["Zr", "12i", 0.005, 0.3372, 0.1222], ["O", "2c", "1/3", "2/3", 0.25]], "relaxed_in": "r²SCAN", "starting_structure": "a guess, made by putting other elements into another crystal's structure, and relaxing or resizing it with learned potentials"}, "values": {"sites": {"Zr": {"Vzz_1e21_V_per_m2": -5.06, "asymmetry": 0.79, "isotope": "91Zr", "quadrupole_coupling_size_MHz": 21.5, "highest_NQR_line_MHz": 5.9}, "O": {"Vzz_1e21_V_per_m2": -0.22, "asymmetry": 0.0, "Vzz_axis": "along c", "isotope": "17O", "quadrupole_coupling_size_MHz": 0.133, "highest_NQR_line_MHz": 0.04}}}, "ground_state": {"method": "r²SCAN", "program": "our DFT code", "energy_above_hull_meV_per_atom": 0, "magnetic_order": "none"}, "notes_on_the_results": {"notes": ["By Löwdin's projections, O's p orbital along the axis of Vzz holds 1.65 electrons, and the two across it 1.64 each on average. These counts move charge from anions to cations, so they compare only between sites with like neighbours, and to about 0.03 electron. In our tests an imbalance of under 0.2 electron followed the gradient poorly.", "At Zr, a coarser mesh of k-points may change the gradient by up to a quarter, or by 0.04 × 10²¹ V/m² where it is small.", "The remaining notes are on the crystal's structure and ground state.", "An estimate puts this formula's other structure higher. It rests on a stored DFT result in VASP's r²SCAN, shifted by a fit to the scale of our DFT code's r²SCAN. Only the shift depends on a structure that a learned potential relaxed."]}, "run_times": {"this_property": ["Our DFT code, r²SCAN single point with electric field gradients, 2 runs (14 atoms): 7 s (405 k-points) and 11 s (726 k-points) on 16 vCPUs (AMD EPYC).", "Our DFT code, r²SCAN single point (14 atoms, 405 k-points): 10 s on 16 vCPUs (AMD EPYC).", "Together these used 7.5 vCPU-minutes."]}}